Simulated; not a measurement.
{"material": "ScNi₂Ga on 4H-SiC(000-1)", "family": "contacts to silicon carbide", "design": {"semiconductor": "4H-SiC", "face": "(000-1)", "contact": "ScNi2Ga"}, "name": "ScNi₂Ga on 4H-SiC(000-1)", "semiconductor": "4H-SiC", "semiconductor_face": "(000-1)", "contact": "ScNi2Ga", "contact_structure": "relaxed from COD 1523490", "contact_space_group": "Fm-3m", "spin": "none, so any magnetic order is left out", "terminating_element": null, "segregated_element": null, "method": "Periodic cells of alternating semiconductor and contact, each with two interfaces and its own orientation of the contact, which takes the strain. The learned potential PET-MAD chose each cell's endings and arrangement. Our DFT code then relaxed all but the semiconductor's middle in r²SCAN (PAW, 480 eV). A barrier joins r²SCAN's Fermi level to the bulk's HSE06 band edges through the electrostatic potential in that middle, with spin–orbit coupling in the valence edge. It is the named face's, and the interface energy is the mean of that face's and the opposite one's. The interface energy is against the bulk semiconductor and the strained contact, whose strain energy is the learned potential's, at the chemical potentials given, which are in the middle of any range that is left free, and against the pure element for any added atoms. That with no reservoir has each cell at the potentials that favour it least, of those that the two crystals allow. A relaxation has settled once its forces are under 0.12 eV/Å and the next step promises under 0.03 eV, or once they are under 0.35 eV/Å and two steps have gained under 0.03 eV.", "check_against_measurements": {"summary": "This method failed its comparison with measurements on such contacts. Against 8 published barriers of cleanly laid or reacted contacts on bare 6H-SiC, it was 0.39 eV off (root mean square), and 0.18 eV too high on average. Seven more, on oxygen-covered 3C-SiC, were 0.71 eV too low. Over all 15, the difference between two contacts was 0.51 eV off, which is worse than the 0.41 eV of predicting none, and had the right sign in only 12 of 23 pairs that differ by 0.2 eV or more. Most compounds, and interface energies, are unchecked. The calculated gaps are 0.11 to 0.14 eV under the measured ones in Hara's thesis (Kyoto University). So these values are this method's, and aren't known to be a real contact's.", "properties": {}}, "notes": ["with one cell, the barrier is that of the arrangement found, and another search could give a different one", "on this polar face the barrier is rough, as the potential's slope in the semiconductor's middle is followed in a straight line to the face", "every interface is clean and at 0 K; the search lets the outer 3 to 4 Å of each crystal mix, which for a reactive metal can take up most or all of the contact, as that may be only 11 Å thick", "the search is short and can miss the lowest arrangement, and the barriers have no image lowering or band bending", "the k-mesh is shifted to leave out the zone's centre, so states at a band's very edge aren't sampled; a negative barrier means that the Fermi level lies in the band, and its size is rough", "VASP supplied the band edges' small steps from the k-mesh to the true extrema, and the spin–orbit shift", "the search could add or remove outer atoms, so the element that meets the contact needn't be the one that usually ends this face"], "electron_barrier_eV": 1.13, "hole_barrier_eV": 2.01, "hse06_band_gap_eV": 3.14, "interface_energy_J_per_m2": 1.02, "interface_energy_with_no_reservoir_J_per_m2": 1.33, "values_are": "means over the cells", "cells_without_a_result": 0, "barrier_standard_error_eV": 0.27, "barrier_standard_error_is": "from the 0.27 eV by which such a contact's cells usually scatter", "chemical_potentials_against_the_elements_eV": {"Si": -0.36, "C": -0.36, "Sc": -0.76, "Ni": -0.38, "Ga": -0.76}, "cells": [{"contact_face": "(111)", "contact_strains_percent": [-3.9, -3.9], "area_angstrom2": 57.4, "formula": "C63Ga16Ni31Sc17Si64", "electron_barrier_eV": 1.13, "hole_barrier_eV": 2.01, "interface_energy_J_per_m2": 1.02, "rough_electron_barrier_at_the_opposite_face_eV": 1.16, "k_mesh": [4, 4, 1], "largest_force_eV_per_angstrom": 0.057, "relaxation_settled": true, "thickest_mixed_layer_angstrom": 0.5, "contact_atoms": 64, "contact_atoms_over_3.6_angstrom_from_the_semiconductors": 45, "structure_from_the_learned_potential": {"lattice_angstrom": [[6.152, 5.327, 0.0], [-7.689, 2.664, 0.0], [1.543, -0.008, 38.555]], "species": ["Sc", "Sc", "Sc", "Sc", "Ga", "Ga", "Ga", "Ga", "Ni", "Ni", "Ni", "Si", "Ni", "Ni", "Ni", "Ni", "Si", "Si", "Si", "Si", "Si", "Si", "Si", "C", "C", "C", "C", "C", "C", "C", "Si", "Si", "Si", "Si", "Si", "Si", "Si", "C", "C", "C", "C", "C", "C", "C", "Si", "Si", "Si", "Si", "Si", "Si", "Si", "C", "C", "C", "C", "C", "C", "C", "Si", "Si", "Si", "Si", "Si", "Si", "Si", "C", "C", "C", "C", "C", "C", "C", "Si", "Si", "Si", "Si", "Si", "Si", "Si", "C", "C", "C", "C", "C", "C", "C", "Si", "Si", "Si", "Si", "Si", "Si", "Si", "C", "C", "C", "C", "C", "C", "C", "Si", "Si", "Si", "Si", "Si", "Si", "Si", "C", "C", "C", "C", "C", "C", "C", "Si", "Si", "Si", "Si", "Si", "Si", "Si", "C", "C", "C", "C", "C", "C", "C", "Si", "Si", "Si", "Si", "Si", "Si", "Si", "C", "C", "C", "C", "C", "C", "C", "Sc", "Sc", "Sc", "Sc", "Sc", "Ni", "Ni", "Ni", "Ni", "Ni", "Ni", "Ni", "Ga", "Ga", "Ga", "Ga", "Ni", "Sc", "Sc", "Sc", "Sc", "Ni", "Ni", "Ni", "Ni", "Ga", "Ga", "Ga", "Ga", "Ni", "Ni", "Ni", "Ni", "Sc", "Sc", "Sc", "Sc", "Ni", "Ni", "Ni", "Ni", "Ga", "Ga", "Ga", "Ga", "Ni", "Ni", "Ni", "Ni"], "cartesian_positions_angstrom": [[-3.067, 5.333, -14.941], [-2.264, 1.376, -14.769], [0.776, 3.955, -14.768], [-6.195, 2.691, -14.766], [-0.611, 5.765, -13.202], [0.001, 1.784, -13.173], [3.014, 4.591, -13.207], [-3.934, 2.987, -13.2], [2.37, 2.36, -12.842], [-1.681, 3.547, -12.832], [5.466, 4.772, -12.832], [-3.077, 5.335, -12.403], [-2.129, 1.221, -12.072], [-6.135, 2.888, -12.066], [0.583, 3.91, -12.072], [1.539, 6.223, -11.95], [-1.601, 7.928, -10.496], [-1.564, 2.755, -10.494], [1.627, 2.646, -10.497], [-4.583, 2.641, -10.369], [3.039, 5.319, -10.372], [0.009, 5.369, -10.37], [-3.074, 5.331, -10.193], [-6.169, 3.539, -9.848], [0.022, 3.549, -9.849], [-1.544, 0.913, -9.847], [-1.521, 6.215, -9.709], [-3.087, 3.542, -9.708], [3.07, 3.571, -9.71], [1.538, 6.219, -9.696], [-6.157, 3.546, -7.915], [-1.542, 0.901, -7.915], [0.012, 3.553, -7.915], [3.064, 3.563, -7.841], [-1.523, 6.225, -7.84], [-3.076, 3.539, -7.84], [1.538, 6.218, -7.829], [0.0, 1.778, -7.298], [-1.528, 4.433, -7.257], [4.616, 4.455, -7.257], [-4.626, 4.438, -7.257], [1.524, 4.44, -7.239], [0.006, 7.119, -7.238], [-3.068, 1.767, -7.239], [-0.0, 1.778, -5.373], [1.531, 4.438, -5.345], [-4.619, 4.439, -5.355], [4.615, 4.447, -5.355], [-3.069, 1.773, -5.345], [-1.533, 4.438, -5.354], [0.002, 7.114, -5.345], [-6.156, 3.559, -4.723], [3.076, 3.554, -4.727], [-3.076, 3.553, -4.727], [-1.537, 6.217, -4.727], [-1.532, 0.89, -4.723], [-0.002, 3.548, -4.723], [1.538, 6.217, -4.72], [-6.152, 3.552, -2.832], [3.076, 3.552, -2.832], [-3.076, 3.552, -2.832], [-1.538, 6.215, -2.832], [-1.538, 0.888, -2.832], [0.0, 3.552, -2.832], [1.538, 6.215, -2.832], [-4.614, 2.664, -2.209], [-3.076, 5.327, -2.209], [-1.538, 2.664, -2.209], [0.0, 5.327, -2.209], [0.0, 0.0, -2.209], [1.538, 2.664, -2.209], [3.076, 5.327, -2.209], [-4.614, 2.664, -0.315], [-3.076, 5.327, -0.315], [-1.538, 2.664, -0.315], [0.0, 5.327, -0.315], [0.0, 0.0, -0.315], [1.538, 2.664, -0.315], [3.076, 5.327, -0.315], [-6.152, 3.552, 0.315], [3.076, 3.552, 0.315], [-3.076, 3.552, 0.315], [-1.538, 6.215, 0.315], [-1.538, 0.888, 0.315], [0.0, 3.552, 0.315], [1.538, 6.215, 0.315], [-6.152, 3.552, 2.203], [3.076, 3.552, 2.203], [-3.076, 3.552, 2.203], [-1.538, 6.215, 2.203], [-1.538, 0.888, 2.203], [0.0, 3.552, 2.203], [1.538, 6.215, 2.203], [0.0, 1.776, 2.826], [1.538, 4.44, 2.826], [-4.614, 4.44, 2.826], [4.614, 4.44, 2.826], [-3.076, 1.776, 2.826], [-1.538, 4.44, 2.826], [0.0, 7.103, 2.826], [0.0, 1.777, 4.719], [1.536, 4.438, 4.719], [-4.613, 4.44, 4.72], [4.613, 4.439, 4.72], [-3.075, 1.774, 4.72], [-1.536, 4.438, 4.719], [-0.002, 7.103, 4.72], [-6.153, 3.554, 5.352], [3.073, 3.553, 5.355], [-3.072, 3.55, 5.353], [-1.54, 6.211, 5.355], [-1.535, 0.887, 5.355], [-0.0, 3.551, 5.362], [1.535, 6.212, 5.353], [-3.074, 3.547, 7.233], [1.534, 6.211, 7.233], [-6.152, 3.552, 7.233], [3.072, 3.559, 7.237], [-1.546, 6.205, 7.237], [-1.528, 0.882, 7.237], [-0.0, 3.549, 7.248], [-4.615, 2.66, 7.833], [-3.093, 5.322, 7.861], [3.082, 5.34, 7.86], [-1.528, 7.974, 7.861], [-1.532, 2.655, 7.873], [-0.008, 5.321, 7.873], [1.539, 2.668, 7.874], [-4.613, 2.661, 9.709], [-3.158, 5.304, 9.754], [-1.478, 7.928, 9.755], [3.1, 5.406, 9.754], [-1.558, 2.613, 9.767], [-0.03, 5.367, 9.767], [1.591, 2.666, 9.768], [-3.103, 3.512, 10.408], [-6.106, 3.543, 10.409], [1.521, 6.255, 10.408], [-1.456, 0.854, 10.438], [-1.606, 6.157, 10.437], [3.063, 3.636, 10.437], [0.0, 3.549, 10.461], [0.151, 1.672, 11.971], [-1.699, 4.36, 11.969], [1.556, 4.619, 11.968], [4.616, 4.436, 12.067], [-4.612, 2.668, 12.422], [-3.833, 4.874, 13.694], [3.076, 6.219, 13.67], [-0.757, 7.559, 13.693], [0.011, 3.552, 13.827], [-1.524, 5.374, 14.239], [-0.804, 1.31, 14.246], [2.359, 3.976, 14.238], [0.8, 5.837, 14.546], [1.586, 1.732, 14.556], [-2.364, 3.098, 14.546], [4.63, 4.433, 14.809], [-4.608, 2.673, 15.41], [-0.839, 7.538, 16.296], [3.129, 6.142, 16.252], [-3.784, 4.954, 16.298], [0.002, 3.562, 16.276], [-2.326, 3.094, 17.382], [1.573, 1.756, 17.402], [0.786, 5.802, 17.382], [4.626, 4.438, 17.472], [-4.612, 2.672, 18.119], [-0.74, 1.338, 18.2], [-1.525, 5.323, 18.242], [2.308, 3.978, 18.198], [-0.756, 7.539, 18.936], [3.086, 6.216, 18.781], [-3.826, 4.88, 18.936], [0.006, 3.558, 18.848], [4.586, 4.483, 20.028], [0.839, 5.785, 19.994], [1.551, 1.774, 20.013], [-2.319, 3.052, 19.994], [-4.608, 2.665, 21.218], [-0.754, 1.334, 21.193], [-1.527, 5.325, 20.999], [2.316, 3.99, 21.194], [-0.765, 7.532, 21.796], [3.086, 6.214, 21.895], [-3.82, 4.884, 21.798], [0.002, 3.561, 21.795], [4.614, 4.454, 22.603], [0.796, 5.77, 22.579], [1.547, 1.776, 22.596], [-2.302, 3.093, 22.578]]}, "structure_relaxed_in_r2scan": {"lattice_angstrom": [[6.152, 5.327, 0.0], [-7.689, 2.664, 0.0], [1.538, 0.012, 38.654]], "species": ["Sc", "Sc", "Sc", "Sc", "Ga", "Ga", "Ga", "Ga", "Ni", "Ni", "Ni", "Si", "Ni", "Ni", "Ni", "Ni", "Si", "Si", "Si", "Si", "Si", "Si", "Si", "C", "C", "C", "C", "C", "C", "C", "Si", "Si", "Si", "Si", "Si", "Si", "Si", "C", "C", "C", "C", "C", "C", "C", "Si", "Si", "Si", "Si", "Si", "Si", "Si", "C", "C", "C", "C", "C", "C", "C", "Si", "Si", "Si", "Si", "Si", "Si", "Si", "C", "C", "C", "C", "C", "C", "C", "Si", "Si", "Si", "Si", "Si", "Si", "Si", "C", "C", "C", "C", "C", "C", "C", "Si", "Si", "Si", "Si", "Si", "Si", "Si", "C", "C", "C", "C", "C", "C", "C", "Si", "Si", "Si", "Si", "Si", "Si", "Si", "C", "C", "C", "C", "C", "C", "C", "Si", "Si", "Si", "Si", "Si", "Si", "Si", "C", "C", "C", "C", "C", "C", "C", "Si", "Si", "Si", "Si", "Si", "Si", "Si", "C", "C", "C", "C", "C", "C", "C", "Sc", "Sc", "Sc", "Sc", "Sc", "Ni", "Ni", "Ni", "Ni", "Ni", "Ni", "Ni", "Ga", "Ga", "Ga", "Ga", "Ni", "Sc", "Sc", "Sc", "Sc", "Ni", "Ni", "Ni", "Ni", "Ga", "Ga", "Ga", "Ga", "Ni", "Ni", "Ni", "Ni", "Sc", "Sc", "Sc", "Sc", "Ni", "Ni", "Ni", "Ni", "Ga", "Ga", "Ga", "Ga", "Ni", "Ni", "Ni", "Ni"], "cartesian_positions_angstrom": [[-3.065, 5.325, -15.012], [-2.253, 1.366, -14.78], [0.78, 3.931, -14.771], [-6.203, 2.683, -14.816], [-0.644, 5.76, -13.241], [0.01, 1.768, -13.188], [3.023, 4.548, -13.228], [-3.918, 3.002, -13.245], [2.337, 2.311, -12.76], [-1.639, 3.528, -12.771], [5.459, 4.794, -12.758], [-3.072, 5.321, -12.459], [-2.168, 1.238, -12.156], [-6.124, 2.804, -12.18], [0.646, 3.945, -12.153], [1.545, 6.222, -11.942], [-1.581, 7.935, -10.495], [-1.567, 2.732, -10.49], [1.613, 2.656, -10.487], [-4.61, 2.647, -10.371], [3.057, 5.331, -10.371], [0.012, 5.345, -10.369], [-3.075, 5.328, -10.237], [-6.174, 3.547, -9.824], [0.017, 3.538, -9.826], [-1.532, 0.91, -9.825], [-1.518, 6.21, -9.719], [-3.093, 3.539, -9.719], [3.074, 3.573, -9.717], [1.536, 6.217, -9.696], [-6.161, 3.547, -7.902], [-1.54, 0.899, -7.904], [0.01, 3.549, -7.903], [3.067, 3.563, -7.849], [-1.524, 6.219, -7.85], [-3.081, 3.539, -7.85], [1.537, 6.216, -7.828], [-0.001, 1.778, -7.274], [-1.531, 4.432, -7.254], [4.618, 4.451, -7.254], [-4.625, 4.438, -7.253], [1.528, 4.44, -7.235], [0.004, 7.114, -7.235], [-3.07, 1.768, -7.235], [-0.0, 1.777, -5.363], [1.532, 4.438, -5.345], [-4.619, 4.439, -5.355], [4.615, 4.446, -5.355], [-3.071, 1.773, -5.345], [-1.534, 4.436, -5.355], [0.001, 7.111, -5.345], [-6.155, 3.556, -4.72], [3.077, 3.553, -4.724], [-3.077, 3.553, -4.724], [-1.538, 6.215, -4.724], [-1.534, 0.89, -4.72], [-0.002, 3.548, -4.721], [1.538, 6.216, -4.718], [-6.152, 3.552, -2.832], [3.076, 3.552, -2.832], [-3.076, 3.552, -2.832], [-1.538, 6.215, -2.832], [-1.538, 0.888, -2.832], [0.0, 3.552, -2.832], [1.538, 6.215, -2.832], [-4.614, 2.664, -2.209], [-3.076, 5.327, -2.209], [-1.538, 2.664, -2.209], [0.0, 5.327, -2.209], [0.0, 0.0, -2.209], [1.538, 2.664, -2.209], [3.076, 5.327, -2.209], [-4.614, 2.664, -0.315], [-3.076, 5.327, -0.315], [-1.538, 2.664, -0.315], [0.0, 5.327, -0.315], [0.0, 0.0, -0.315], [1.538, 2.664, -0.315], [3.076, 5.327, -0.315], [-6.152, 3.552, 0.315], [3.076, 3.552, 0.315], [-3.076, 3.552, 0.315], [-1.538, 6.215, 0.315], [-1.538, 0.888, 0.315], [0.0, 3.552, 0.315], [1.538, 6.215, 0.315], [-6.152, 3.552, 2.203], [3.076, 3.552, 2.203], [-3.076, 3.552, 2.203], [-1.538, 6.215, 2.203], [-1.538, 0.888, 2.203], [0.0, 3.552, 2.203], [1.538, 6.215, 2.203], [0.0, 1.776, 2.826], [1.538, 4.44, 2.826], [-4.614, 4.44, 2.826], [4.614, 4.44, 2.826], [-3.076, 1.776, 2.826], [-1.538, 4.44, 2.826], [0.0, 7.103, 2.826], [0.001, 1.778, 4.719], [1.536, 4.439, 4.719], [-4.612, 4.44, 4.72], [4.614, 4.44, 4.72], [-3.076, 1.774, 4.72], [-1.537, 4.438, 4.719], [-0.001, 7.104, 4.72], [-6.152, 3.555, 5.35], [3.074, 3.553, 5.351], [-3.073, 3.55, 5.35], [-1.539, 6.212, 5.351], [-1.534, 0.889, 5.351], [0.0, 3.552, 5.359], [1.535, 6.213, 5.35], [-3.075, 3.548, 7.236], [1.535, 6.216, 7.236], [-6.149, 3.554, 7.236], [3.072, 3.56, 7.237], [-1.544, 6.207, 7.237], [-1.528, 0.886, 7.237], [0.0, 3.551, 7.252], [-4.614, 2.663, 7.839], [-3.09, 5.324, 7.851], [3.082, 5.342, 7.85], [-1.528, 7.979, 7.853], [-1.532, 2.659, 7.874], [-0.006, 5.323, 7.874], [1.538, 2.67, 7.874], [-4.614, 2.663, 9.72], [-3.143, 5.311, 9.746], [-1.49, 7.94, 9.748], [3.098, 5.393, 9.744], [-1.562, 2.625, 9.774], [-0.021, 5.367, 9.773], [1.584, 2.659, 9.775], [-3.099, 3.527, 10.409], [-6.118, 3.543, 10.411], [1.53, 6.247, 10.406], [-1.468, 0.856, 10.422], [-1.599, 6.17, 10.422], [3.069, 3.627, 10.418], [0.0, 3.551, 10.474], [0.108, 1.651, 11.992], [-1.697, 4.398, 11.987], [1.589, 4.596, 11.976], [4.618, 4.432, 12.085], [-4.609, 2.672, 12.419], [-3.812, 4.87, 13.696], [3.09, 6.199, 13.639], [-0.76, 7.562, 13.698], [0.021, 3.549, 13.777], [-1.502, 5.357, 14.323], [-0.785, 1.316, 14.344], [2.366, 3.974, 14.303], [0.809, 5.842, 14.516], [1.606, 1.734, 14.53], [-2.364, 3.086, 14.516], [4.648, 4.422, 14.808], [-4.606, 2.67, 15.332], [-0.828, 7.534, 16.307], [3.133, 6.144, 16.205], [-3.776, 4.943, 16.298], [-0.002, 3.553, 16.218], [-2.318, 3.087, 17.393], [1.567, 1.762, 17.465], [0.781, 5.793, 17.413], [4.621, 4.436, 17.514], [-4.625, 2.674, 18.131], [-0.734, 1.331, 18.212], [-1.53, 5.331, 18.276], [2.304, 3.973, 18.2], [-0.769, 7.533, 18.97], [3.084, 6.216, 18.684], [-3.825, 4.873, 18.94], [-0.007, 3.564, 18.745], [4.532, 4.517, 20.079], [0.872, 5.755, 20.01], [1.52, 1.813, 20.059], [-2.307, 3.015, 19.998], [-4.621, 2.674, 21.252], [-0.767, 1.331, 21.346], [-1.548, 5.336, 21.025], [2.303, 3.993, 21.385], [-0.771, 7.529, 21.818], [3.074, 6.228, 21.949], [-3.821, 4.889, 21.819], [-0.018, 3.571, 21.818], [4.613, 4.467, 22.674], [0.792, 5.77, 22.621], [1.542, 1.78, 22.651], [-2.319, 3.108, 22.606]]}}], "notes_on_the_results": {"notes": ["the search could add or remove atoms at the chemical potentials given, as if from a reservoir, and the interface energy includes what that gained; had the two crystals been their only source, with pure elements left over, the same cells would give 1.33 J/m², or less if those elements reacted in turn"]}, "run_times": ["structure search with the learned potential PET-MAD (191 atoms): 978 s on 16 vCPUs (AMD EPYC).", "r²SCAN relaxation in our DFT code (191 atoms): 282 s on 16 vCPUs (AMD EPYC).", "r²SCAN single point in our DFT code (191 atoms): 1,269 s on 16 vCPUs (AMD EPYC)."]}